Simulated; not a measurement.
{"material": "amorphous As₃₈Ge₃₁Se₃₁", "nominal_atomic_percent": {"As": 38.0, "Ge": 31.0, "Se": 31.0}, "how_its_cells_were_made": "A learned potential (a NEP) cooled 6 melts of about 100 atoms (starting temperature 1200 K) at 0.7 K/ps, under 0.3 GPa, and another, PET-MAD, annealed them. VASP, in r²SCAN+rVV10 without spin, then relaxed each glass's atoms and volume at 0 K. The melts were cooled under a load, which was chosen to bring six trial glasses near their measured densities. So fast a quench leaves more disorder than a real glass has, and the composition may really crystallise or unmix.", "cells": 6, "density": {"method": "The volume that VASP's r²SCAN+rVV10 gave after the learned potential's quench.", "known_error": "It was about 4% under the measured density in 32 chalcogenide glasses and films.", "g_per_cm3": 4.73}, "thermal_conductivity": {"method": "Calculated by the harmonic theory of Allen and Feldman, in r²SCAN+rVV10 without spin, by our plane-wave PAW DFT code. That relaxed each cell's atoms again at its volume, to 0.003 eV/Å, and found its force constants by perturbation theory, at 300 eV and Γ. They were interpolated to 4×4×4 wavevectors, with the long-ranged forces of the Born charges. Those forces are left out in cells 2, 3 and 5, and the levels there are smeared by 0.05 eV. A mode's diffusivity sums its couplings to the others by the heat flux, and we gave that sum's delta function a Gaussian's standard deviation of 0.45 to 0.47 meV, which is four spacings of the lower half of the modes. The modes have Bose–Einstein statistics, and the structure is frozen at every temperature. Anharmonicity, the long free paths of sound waves, any electrons' heat and a film's interfaces are left out.", "known_error": "It usually reads low, and it failed its check on changes. For about 35 chalcogenide glasses and films at room temperature, it gave a median of about 0.75 of the measured value, and 0.6 to 1.15 for eight in ten. Most bulk selenides read about 0.7, as did Ge₂Sb₂Te₅, the best-measured film, while one laboratory's films and two Te-rich glasses mostly read high. It followed the changes among bulk Ge–Ga–Se glasses, but among like tellurides it did worse than assuming none. Other temperatures are unchecked, and many such glasses soften or crystallise below 600 K.", "numerical_tests": "In tests on about ten chalcogenide cells, another k-point moved the value at 300 K by up to 4%, and the recommended 500 eV by about 1% at most. Leaving out the Born charges' forces lowered it by 2 to 6%. VASP's force constants, with our own sum, gave 7% more in one cell. Twice the atoms moved GeSe₂'s by −1 ± 3%.", "at_300_k_w_per_m_k": 0.188, "its_standard_error_over_the_cells": 0.004, "by_cell_at_300_k_w_per_m_k": {"1": 0.175, "2": 0.186, "3": 0.187, "4": 0.2, "5": 0.184, "6": 0.195}, "thermal_diffusivity_at_300_k_mm2_per_s": 0.127, "by_temperature_w_per_m_k": {"100 K": 0.166, "150 K": 0.178, "200 K": 0.184, "250 K": 0.186, "300 K": 0.188, "400 K": 0.189, "500 K": 0.19, "600 K": 0.191}, "notes_on_the_results": {"cautions": ["Cell 5: Its response to a field was very uneven, or off by over 10% by the program's estimate, so it was run again without the field."]}}, "minimum_thermal_conductivity": {"method": "Cahill and Pohl's formula, for comparison, with the speeds of sound from Voigt's averages of VASP's r²SCAN+rVV10 elastic constants. For those a learned potential proposed how the ions follow a strain.", "known_error": "It reads high. For about 35 chalcogenides, the value at 300 K was a median 1.3 times the measured one, and 1.1 to 2.1 for eight in ten. Such cells' Young's moduli average about 14% under the measured ones, so the speeds are probably a little low.", "longitudinal_and_transverse_speeds_km_per_s": [2.93, 1.62], "at_300_k_w_per_m_k": 0.38, "at_high_temperature_w_per_m_k": 0.39}, "thermodynamics": {"method": "Our harmonic sums over the same r²SCAN+rVV10 modes of our DFT code, at constant volume.", "known_error": "They weren't checked against measurements. They leave out anharmonicity, expansion, the glass transition and the configurational entropy.", "heat_capacity_j_per_g_k": {"100 K": 0.22, "150 K": 0.269, "200 K": 0.292, "250 K": 0.305, "300 K": 0.312, "400 K": 0.32, "500 K": 0.324, "600 K": 0.326}, "vibrational_entropy_at_300_k_j_per_k_and_mole_of_atoms": 38.1, "zero_point_energy_mev_per_atom": 28.6}, "vibrations": {"method": "Our sums over the same harmonic r²SCAN+rVV10 modes and Allen–Feldman diffusivities of our DFT code, with the cells pooled. A participation ratio is 1 where all atoms share a mode's energy equally.", "known_error": "They weren't checked against measurements. In four cells of various glasses, VASP's wavenumbers agreed within about 5 cm⁻¹ (root mean square). So small a cell describes the lowest band poorly, and overstates a localised mode's participation ratio.", "columns": ["per cent of the modes", "their mean diffusivity in mm²/s", "per cent of the conductivity at 300 K", "their mean participation ratio at Γ", "per cent of the infrared intensity at Γ, by the Born charges of cells 1, 4 and 6"], "by_wavenumber_per_cm": {"0 to 20": [0.9, 0.859, 6.6, 0.22, 0.1], "20 to 40": [5.8, 0.379, 18.2, 0.43, 0.6], "40 to 60": [8.8, 0.273, 19.8, 0.44, 1.8], "60 to 80": [10.3, 0.216, 18.4, 0.48, 3.6], "80 to 100": [10.4, 0.165, 14.1, 0.49, 4.6], "100 to 120": [8.3, 0.126, 8.5, 0.47, 3.2], "120 to 140": [5.6, 0.08, 3.6, 0.36, 2.8], "140 to 160": [2.8, 0.038, 0.9, 0.21, 2.3], "160 to 180": [4.2, 0.036, 1.2, 0.17, 5.0], "180 to 200": [5.7, 0.032, 1.4, 0.19, 8.1], "200 to 220": [6.3, 0.027, 1.3, 0.17, 10.3], "220 to 240": [8.8, 0.028, 1.9, 0.2, 15.0], "240 to 260": [9.7, 0.031, 2.2, 0.22, 19.3], "260 to 280": [7.3, 0.029, 1.5, 0.17, 15.1], "280 to 300": [4.5, 0.017, 0.5, 0.09, 5.8], "300 to 320": [0.6, 0.005, 0.0, 0.04, 1.9], "320 to 340": [0.1, 0.0, 0.0, 0.02, 0.4]}}, "dielectric_response": {"method": "Perturbation theory in r²SCAN+rVV10 by our DFT code, on one shifted k-point, with the ions' part from the harmonic modes at Γ. One soft mode can dominate that part in a cell, so these are medians over cells 1, 4 and 6.", "known_error": "These weren't checked against measurements, and defect levels in a quenched cell's gap can inflate them. In 99 chalcogenide cells the electronic constant was a median 6% above that of a method in VASP, and the static one 9%. In cells 1, 4 and 6, the program warned that the k-points may be too few for this response.", "electronic_dielectric_constant": 12.1, "static_dielectric_constant": 16.6, "mean_born_charges_e": {"As": -0.2, "Ge": 1.98, "Se": -1.71}}, "run_times": ["r²SCAN+rVV10 relaxation, perturbation theory with a field and Allen–Feldman sums in our DFT code, 4 runs (100 atoms): 687 to 1,079 s each on 16 vCPUs (AMD EPYC).", "r²SCAN+rVV10 relaxation, perturbation theory and Allen–Feldman sums in our DFT code, 3 runs (100 atoms): 627 to 914 s each on 16 vCPUs (AMD EPYC)."]}